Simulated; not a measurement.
{"formula": "Pd9PtZn2", "space_group": "P4/mmm", "property": "optical response and colour of a metal", "method": {"name": "r²SCAN", "program": "dft", "known_error": "In our tests on 21 metals, its reflectance near 633 nm missed the measured one by 4 percentage points in the median, but by 19 to 28 in copper, TiN and AuAl₂, and in an earlier test by 38 in VN."}, "notes": ["The spectrum is that of independent particles, without local fields or spin–orbit coupling. The free electrons' damping isn't calculated, but taken as 0.1 eV. The transitions between bands are smeared by 0.1 eV, and their lifetimes, which would smooth peaks and dips, are left out.", "A reflectance is a flat surface's at normal incidence, and the colour is that of its mirror reflection in daylight. They and ε are means over polarisations. The film is free-standing and has that mean ε, and the sunlight is AM1.5G. The sphere is far smaller than the wavelength, and a value for a range is a mean over photon energy.", "The lowest plasmon is taken as the first energy at which ε₁ rises through zero with an ε₂ under 2, or under 5 if that zero is sharp."], "structure": {"cell": {"a": 3.871, "c": 11.738}, "sites": [["Pd", "1a", 0, 0, 0], ["Pd", "2e", 0, 0.5, 0.5], ["Pd", "2g", 0, 0, 0.3354], ["Pd", "4i", 0, 0.5, 0.1714], ["Pt", "1c", 0.5, 0.5, 0], ["Zn", "2h", 0.5, 0.5, 0.3355]], "relaxed_in": "r²SCAN", "starting_structure": "a calculated one from the Alexandria database"}, "values": {"unscreened_plasma_energy_of_free_electrons_eV": 4.51, "least_unscreened_plasma_energy_over_polarisations_eV": 3.5, "polarisation_of_plasmon_and_onset": "across c", "lowest_plasmon_eV": null, "interband_onset_eV": null, "reflectance_percent": {"450 nm": 61, "550 nm": 67, "633 nm": 72, "650 nm": 72}, "permittivity_at_633_nm": {"ε1": -15, "ε2": 18}, "interband_ε2": {"0.5 eV": 113, "0.75 eV": 86, "1 eV": 62, "1.25 eV": 38, "1.5 eV": 27, "2 eV": 17, "3 eV": 11, "5 eV": 5.3}, "plasmonic_quality_−ε1/ε2_at_633_nm": 0.84, "colour_CIELAB": {"L*": 86, "a*": 2, "b*": 5, "C*": 6}, "sunlight_absorbed_by_an_opaque_piece_percent": 27, "daylight_through_a_10_nm_film_percent": 25, "width_of_hyperbolic_range_eV": 0.0, "absorption_of_a_small_sphere_in_water_um2_per_um3": {"400 to 700 nm": 17, "700 to 1350 nm": 2.9}, "mean_interband_ε2_from_800_to_2500_nm": 62}, "ground_state": {"method": "r²SCAN", "program": "dft", "energy_above_hull_meV_per_atom": 23, "magnetic_order": "none"}, "notes_on_the_results": {"notes": ["The free electrons' plasma energy is 4.51 eV (4.9 across c and 3.5 along c). The plasmon is given for light polarised across c, where the crystal conducts best. That polarisation's ε₁ first rises through zero at 7.43 eV, but with an ε₂ of 2.6 that is too damped to count as a plasmon. With such a loss a zero counts only if its width is under a fifth of its energy, and this one's width is 5.92 eV. That polarisation has no plasmon up to 24 eV.", "For light polarised across c, the ε₂ of the transitions between bands is already over 1 at 0.3 eV, the lowest energy that is looked at, so no onset is given.", "At 633 nm, depending on the polarisation, it reflects 73% across c and 69% along c, a contrast of 4 points.", "The absorption of a small sphere of it in water has no strong, clear peak between 0.5 and 5 eV, but rises to 94 μm² per μm³ by 5 eV. The sphere's plasmon needs ε₁ near −3.5 and a small ε₂.", "From 7.44 eV to 7.57 eV, ε₁ is negative for one polarisation and positive for another. But to count as hyperbolic it has to be larger in size than ε₂ in both, and no such range is 0.05 eV wide. Within that stretch it comes nearest at 7.51 eV, where ε is 0.07 + 2.6i across c and −0.08 + 2.6i along c."]}, "run_times": {"this_property": ["r²SCAN single point with independent-particle optics (12 atoms, 324 k-points, 162-point k-mesh for the optics, 209 bands, k·p interpolation between the k-points): 2.2 min on 4 vCPUs (AMD EPYC)."]}}